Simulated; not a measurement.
{"formula": "Y2Cu2SnGe", "space_group": "P3m1", "property": "band gap", "method": {"name": "HSE06, without phonons or spin–orbit coupling, but for the values that name the coupling", "program": "dft", "known_error": "In our tests HSE06 closed several narrow gaps, of up to 0.3 eV, and an optical one of 0.75 eV. A zero can also be false where the real crystal has a lower symmetry."}, "values": {"band_gap_eV": 0.0, "band_gap_with_spin_orbit_eV": 0.0}, "structure": {"cell": {"a": 4.383, "c": 7.27}, "sites": [["Y", "1a", 0, 0, 0], ["Y", "1a", 0, 0, 0.4823], ["Cu", "1b", "1/3", "2/3", 0.1949], ["Cu", "1c", "2/3", "1/3", 0.6734], ["Sn", "1b", "1/3", "2/3", 0.762], ["Ge", "1c", "2/3", "1/3", 0.268]], "relaxed_in": "r²SCAN", "starting_structure": "a calculated one from the Open Quantum Materials Database"}, "ground_state": {"method": "r²SCAN", "program": "dft", "energy_above_hull_meV_per_atom": 34, "band_gap_eV": 0.0, "band_gap_with_spin_orbit_eV": 0.0, "magnetic_order": "none"}, "notes_on_the_results": {"notes": ["When HSE06 is made self-consistent with spin–orbit coupling, there is still no gap."]}, "run_times": {"this_property": ["HSE06 single point with band energies (6 atoms, 144 k-points, bands at 1 k-point): 17 s on 16 vCPUs (AMD EPYC).", "r²SCAN+SOC single point with band energies (6 atoms, 288 k-points, with a search for the band edges over many further k-points): 16 s on 16 vCPUs (AMD EPYC).", "HSE06+SOC single point with band energies (6 atoms, 144 k-points, bands at 2 k-points): 3.3 min on 16 vCPUs (AMD EPYC).", "Together these used 62 vCPU-minutes."]}}